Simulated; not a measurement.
{"formula": "NH4TlCl4", "space_group": "I4_1/a", "property": "spin–orbit splittings at the band edges", "method": {"name": "r²SCAN with spin–orbit coupling", "program": "dft", "known_error": "In our tests on 11 semiconductors with no atom heavier than tellurium, r²SCAN's split-off energies were typically 5% under the measured ones (in Carrier and Wei, arXiv:cond-mat/0403409), while its gaps are usually too narrow, and its spin splittings have had only one test against measurement (Sakano et al., arXiv:1205.3005)."}, "notes": ["The bands, and so the gap, were made self-consistent with spin–orbit coupling, with no atom moved.", "The crystal has an inversion, which with time reversal keeps every level twofold, so no band's spins are split.", "The remaining notes are on the crystal's structure and ground state.", "In a crystal of molecules, the gap in r²SCAN+rVV10 was typically 35 to 45% narrower than by G₀W₀ in our tests."], "caution": "Some of these results are doubtful; see the notes after them.", "values": {"r²SCAN_gap_without_the_coupling_eV": 2.81, "r²SCAN_gap_with_the_coupling_eV": 2.8, "valence_top_at": "Γ", "conduction_bottom_at": "Γ", "valence_spin_splitting_meV": 0, "valence_spin_splitting_coefficient_α_eV_Å": 0, "conduction_spin_splitting_meV": 0, "conduction_spin_splitting_coefficient_α_eV_Å": 0}, "structure": {"origin_choice": 2, "cell": {"a": 7.06, "c": 14.838}, "sites": [["Tl", "4a", 0, 0.25, 0.125], ["N", "4b", 0, 0.25, 0.625], ["H", "16f", -0.0471, 0.1415, 0.6651], ["Cl", "16f", 0.1779, 0.0133, 0.2126]], "relaxed_in": "r²SCAN+rVV10", "starting_structure": "a measured one from the Crystallography Open Database"}, "ground_state": {"method": "r²SCAN+rVV10", "program": "dft", "energy_above_hull_meV_per_atom": 0, "magnetic_order": "none"}, "notes_on_the_results": {"notes": ["Without the coupling, the valence edge at Γ has three levels within 63 meV. With it, the second pair of levels there lies 59 meV lower than the first, and the third 117 meV lower. The closest fit to one threefold level has a split-off energy of 74 meV. That doesn't count as a value, since without the coupling another level lies only 119 meV beyond them, and may be among those pairs.", "Without the coupling, the conduction edge isn't a threefold level that lies clear of the other bands, so it gets no split-off energy."]}, "run_times": {"this_property": ["r²SCAN single point, 2 runs (20 atoms): 8 s (32 k-points) and 12 s (128 k-points) on 4 vCPUs (AMD EPYC).", "r²SCAN single point with band energies (20 atoms, 32 k-points, bands at 34 k-points): 4 s on 16 vCPUs (AMD EPYC).", "r²SCAN single point with band energies (20 atoms, 32 k-points, bands at 3 k-points): 8 s on 4 vCPUs (AMD EPYC).", "r²SCAN+SOC single point with band energies (20 atoms, 32 k-points, with a search for the band edges over many further k-points): 13 s on 16 vCPUs (AMD EPYC).", "Together these used 6.4 vCPU-minutes."]}}